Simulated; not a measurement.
{"property": "core-level binding energies and their shifts (XPS)", "surface": "bare C54-TiSi₂(001)", "species": "SiH2(NHtBu)2 (bis(tert-butylamino)silane), after a reaction on the surface. It is split into C8H21N2Si (bonded to the surface's Si and Ti) and H (bonded to the surface's Si). Within the adsorbate 1 Si–H bond opened.", "structure_from": "r²SCAN+rVV10 in our DFT code relaxed it, after a search with a learned potential. That search was for the whole adsorbate and met this product on the way, so other products may lie lower, and the barrier to it wasn't calculated. In that functional it lies at -2.14 eV from the clean slab and the free adsorbate.", "series": ["Core levels of the products of the adsorption of the disubstituted silanes, SiH2X2, on bare C54-TiSi₂(001), changing the group X", "Core levels of the products of the adsorption of SiH2(NHtBu)2 on bare silicides and aluminides, changing the compound"], "slab": "The slab was cut from the bulk crystal, with 4 atomic layers. The lowest 2 are held at the bulk's places. Here its cell has 32 Ti, 65 Si, 22 H, 8 C and 2 N in all, on 1.57 nm², which makes 0.64 of the added species per nm². This four-layer slab takes a slight (2×1) distortion, which is calculated and not a measured one. The clean face is metastable, as a rearranged form of a slab of 96 atoms lies about 1.1 eV lower in r²SCAN+rVV10.", "definition": "A binding energy is the energy that takes one electron out of that atom's core shell, with the other electrons relaxed and the nuclei held, as in the main line of an X-ray photoelectron spectrum (XPS). It counts from the Fermi level. For a shift from a gas, the clean face's work function is added. A shift is this line less the other, so that a positive one is a higher binding energy. Its initial-state part is the change in the depth of the shell's Kohn–Sham level without a hole, and its final-state part is the rest, which is negative where the hole is better screened. Satellites, multiplets and vibrations are left out.", "method": "Plane-wave PAW DFT in VASP 6.6.1, in r²SCAN, RPBE and PBEsol, all on that one structure, with a cutoff of 450 eV, real-space projectors, Gaussian smearing of 0.15 eV, a Γ-centred 3×3 mesh, and the Coulomb kernel cut off across the vacuum. The PAW files are Ti_sv, Si_GW, H, C and N_GW. Each energy is the difference of two self-consistent total energies, with and without the hole (ΔSCF). The hole is spherical and has no spin, and the rest of the core is frozen. The runs have no spin. The electron goes to the Fermi level. Our own classical correction, for a charge and its mirror image with the calculated dipole, takes out the repulsion of the hole's periodic images. Charges are Bader's, from critic2, and count the hole's own. They're only a rough guide to a shift, since a hole makes its atom's basin swell, and the border between two atoms of one element moves easily. So a species' gain of Bader electrons overstates what the hole draws from the slab, most of all where its atom is bonded to the surface. A bond here is a distance within about 0.4 Å of the sum of two covalent radii. For H that is 0.3 Å, so a line's fragment may be named without an H that bridges to the surface.", "scale": "The calculation gives only differences, so each functional is made to match one measured line of each element, which no shift depends on: Si 2p3/2 at 107.1 eV in SiH4 gas (our estimate from the 107.3 eV that Ozaki et al., 2016 give for Si 2p, which we take for the doublet's centre); N 1s at 405.52 eV in NH3 gas (as given by Jana and Herbert, 2023); C 1s at 290.84 eV in CH4 gas (as given by Wang and Chong, 2025); Ti 2p3/2 at 453.8 eV from the Fermi level in titanium (as given by the X-Ray Data Booklet).", "known_errors": "Our lab check was on faces of metals, clean and with atoms or small molecules. r²SCAN missed 19 measured shifts of the substrate's own top atoms by 0.07 eV on average, or 20% of their mean size (RPBE by 0.06 eV and PBEsol by 0.06 eV), and by 0.1 at most, and had the right sign in 15 of the 15 of 0.2 eV or more. It missed 34 binding energies by 0.20 eV on average, or 0.05% (RPBE by 0.26 eV and PBEsol by 0.27 eV), and by 0.7 at most. In a change of those from one species or surface to another it missed by 0.29 eV, or 23% of the changes' mean size. That met our own marks. It had no case like this one, with such a species on this sort of substrate, so these values' errors may be larger. The scale of Ti is set in a metallic crystal, and carries over to other materials less well. On such scales r²SCAN's binding energies of gases were off from measurements by -0.1 to +0.1 eV for Sn, -1.2 to -0.3 eV for Ti, -1.1 to -0.3 eV for Cr, +0.3 to +0.4 eV for Fe and +0.2 to +0.9 eV for Co (at most 0.3%), and no other element was tested. A distance between such a line and another element's has that error too, and shifts between like compounds should be surer. On the molecules by which we chose the PAW files, r²SCAN's shifts differed on average from those of all-electron PySCF, whose whole core relaxes, by 0.18 eV for Si (7%; 6 molecules; 0.11 eV in the final-state part alone), 0.04 eV for N (1%; 8 molecules; 0.02 eV in the final-state part alone), 0.05 eV for C (1%; 10 molecules; 0.03 eV in the final-state part alone) and 0.09 eV for Ti (3%; 3 molecules; 0.10 eV in the final-state part alone). In tests on Al, Cu or Ru, a line moved by 0.02 eV on average and 0.07 at most with the holes twice as far apart, at the same coverage (6 holes, in PBEsol); by 0.01 eV on average and 0.02 at most with a finer k-mesh (6 holes, in PBEsol); by 0.04 eV on average and 0.14 at most with a cutoff of 600 eV and exact projectors (6 holes, in r²SCAN). At the top of a tall species the holes' distance moved one by 0.11 eV. No thicker slab of a metal was tested. No shift of a surface species from a free molecule was checked against measurements, and such a one also has the error of the face's vacuum level. The lines are for this coverage, and include the field of the species in the other cells. In three PBEsol tests outside metals, a quarter of the coverage moved a line by 0.14 to 0.37 eV, or 14 to 27% of the species' change to the vacuum level. A line also depends on its structure: bonds 0.02 Å shorter moved one molecule's Hf 4f by 0.22 eV.", "substrate": {"about": "Its own lines are of a hole in a supercell of 108 atoms of the bulk crystal, at the slab's calculated lattice. The scales' crystals have lattices of their own, so even a pure metal's line can differ a little from the one that sets its scale.", "binding_energy_eV": {"Ti 2p3/2": {"r²SCAN": 453.35, "RPBE": 453.39, "PBEsol": 453.36}, "Si 2p3/2": {"r²SCAN": 98.97, "RPBE": 99.08, "PBEsol": 99.16}}, "clean_face's_work_function_eV": {"r²SCAN": 3.76, "RPBE": 3.66, "PBEsol": 3.84}, "work_function_with_the_species_in_r²SCAN_eV": 3.03}, "lines": [{"line": "Si 2p3/2", "atom": "Si1", "which_is": "Si in C8H21N2Si, bonded to H and 2 N, and to Si of the surface", "atoms_like_it_with_itself": 1, "bond_lengths_ang": {"H": [1.49], "N": [1.81, 1.81], "surface Si": [2.3]}, "height_over_the_clean_face's_outermost_heavy_atom_ang": 2.1, "binding_energy_eV": {"r²SCAN": 101.2, "RPBE": 101.14, "PBEsol": 101.16}, "shifts": [{"from": "the substrate's own line", "eV": {"r²SCAN": 2.22, "RPBE": 2.06, "PBEsol": 2.0}, "initial-state_part_in_r²SCAN_eV": 1.44, "final-state_part_in_r²SCAN_eV": 0.78}, {"from": "free SiH2(NHtBu)2's Si bonded to 2 H and 2 N", "eV": {"r²SCAN": -1.31, "RPBE": -1.37, "PBEsol": -1.21}, "initial-state_part_in_r²SCAN_eV": 1.49, "final-state_part_in_r²SCAN_eV": -2.8}], "in_r²SCAN": {"bader_charge_without_and_with_the_hole_e": [1.92, 1.2], "species'_gain_of_bader_electrons_with_the_hole": 1.08, "correction_for_the_hole's_images_already_included_eV": -0.01}}, {"line": "N 1s", "atom": "N2", "which_is": "N in C8H21N2Si, bonded to H, C and Si, and to Ti of the surface", "atoms_like_it_with_itself": 2, "bond_lengths_ang": {"H": [1.02], "C": [1.52], "Si": [1.81], "surface Ti": [2.39]}, "height_over_the_clean_face's_outermost_heavy_atom_ang": 2.4, "binding_energy_eV": {"r²SCAN": 399.13, "RPBE": 399.08, "PBEsol": 399.17}, "shifts": [{"from": "free SiH2(NHtBu)2's N bonded to H, C and Si", "eV": {"r²SCAN": -0.67, "RPBE": -0.75, "PBEsol": -0.65}, "initial-state_part_in_r²SCAN_eV": 1.77, "final-state_part_in_r²SCAN_eV": -2.44}], "in_r²SCAN": {"bader_charge_without_and_with_the_hole_e": [-1.56, -1.41], "species'_gain_of_bader_electrons_with_the_hole": 0.73, "correction_for_the_hole's_images_already_included_eV": -0.02}}, {"line": "C 1s", "atom": "C3", "which_is": "C in C8H21N2Si, bonded to N and 3 C", "atoms_like_it_with_itself": 2, "bond_lengths_ang": {"N": [1.52], "C": [1.52, 1.53, 1.53]}, "height_over_the_clean_face's_outermost_heavy_atom_ang": 3.5, "doubt": "With a hole in every cell the work function is under 2 eV, so the species probably draws too many electrons. In one such test, putting the holes twice as far apart cut those by 30%, and the line by 0.11 eV.", "binding_energy_eV": {"r²SCAN": 286.84, "RPBE": 286.78, "PBEsol": 286.85}, "shifts": [{"from": "free SiH2(NHtBu)2's C bonded to N and 3 C", "eV": {"r²SCAN": -0.8, "RPBE": -0.89, "PBEsol": -0.82}, "initial-state_part_in_r²SCAN_eV": 0.97, "final-state_part_in_r²SCAN_eV": -1.77}], "in_r²SCAN": {"bader_charge_without_and_with_the_hole_e": [0.34, -0.73], "species'_gain_of_bader_electrons_with_the_hole": 0.61, "correction_for_the_hole's_images_already_included_eV": -0.07}}, {"line": "C 1s", "atom": "C4", "which_is": "C in C8H21N2Si, bonded to 3 H and C", "atoms_like_it_with_itself": 6, "bond_lengths_ang": {"H": [1.09, 1.09, 1.09], "C": [1.52]}, "height_over_the_clean_face's_outermost_heavy_atom_ang": 3.4, "doubt": "With a hole in every cell the work function is under 2 eV, so the species probably draws too many electrons. In one such test, putting the holes twice as far apart cut those by 30%, and the line by 0.11 eV.", "binding_energy_eV": {"r²SCAN": 285.32, "RPBE": 285.29, "PBEsol": 285.22}, "shifts": [{"from": "free SiH2(NHtBu)2's C bonded to 3 H and C", "eV": {"r²SCAN": -1.08, "RPBE": -1.17, "PBEsol": -1.11}, "initial-state_part_in_r²SCAN_eV": 0.75, "final-state_part_in_r²SCAN_eV": -1.83}], "in_r²SCAN": {"bader_charge_without_and_with_the_hole_e": [0.03, -1.14], "species'_gain_of_bader_electrons_with_the_hole": 0.56, "range_of_the_like_atoms'_initial-state_shifts_from_this_one_eV": [-0.09, 0.14], "correction_for_the_hole's_images_already_included_eV": -0.05}}, {"line": "Ti 2p3/2", "atom": "Ti5", "which_is": "surface Ti bonded to 8 Si, and to N of the species", "atoms_like_it_with_itself": 2, "bond_lengths_ang": {"Si": "2.58 to 3.00", "species N": [2.39]}, "height_over_the_clean_face's_outermost_heavy_atom_ang": 0.1, "binding_energy_eV": {"r²SCAN": 454.08, "RPBE": 454.06, "PBEsol": 454.04}, "shifts": [{"from": "the substrate's own line", "eV": {"r²SCAN": 0.73, "RPBE": 0.67, "PBEsol": 0.68}, "initial-state_part_in_r²SCAN_eV": 1.14, "final-state_part_in_r²SCAN_eV": -0.41}], "in_r²SCAN": {"bader_charge_without_and_with_the_hole_e": [1.32, 0.93], "correction_for_the_hole's_images_already_included_eV": 0.0}}, {"line": "Si 2p3/2", "atom": "Si6", "which_is": "surface Si bonded to 4 Ti and 3 Si, and to Si of the species", "atoms_like_it_with_itself": 1, "bond_lengths_ang": {"Ti": [2.5, 2.63, 2.81, 2.84], "Si": [2.54, 2.59, 2.6], "species Si": [2.3]}, "height_over_the_clean_face's_outermost_heavy_atom_ang": 0.0, "binding_energy_eV": {"r²SCAN": 99.22, "RPBE": 99.3, "PBEsol": 99.39}, "shifts": [{"from": "the substrate's own line", "eV": {"r²SCAN": 0.24, "RPBE": 0.22, "PBEsol": 0.23}, "initial-state_part_in_r²SCAN_eV": 0.24, "final-state_part_in_r²SCAN_eV": 0.0}], "in_r²SCAN": {"bader_charge_without_and_with_the_hole_e": [-0.38, -1.4], "correction_for_the_hole's_images_already_included_eV": 0.0}}, {"line": "Si 2p3/2", "atom": "Si7", "which_is": "surface Si bonded to H, 2 Si and 4 Ti", "atoms_like_it_with_itself": 1, "bond_lengths_ang": {"H": [1.52], "Si": [2.46, 2.6], "Ti": [2.65, 2.69, 2.88, 2.93]}, "height_over_the_clean_face's_outermost_heavy_atom_ang": 0.1, "binding_energy_eV": {"r²SCAN": 99.28, "RPBE": 99.37, "PBEsol": 99.45}, "shifts": [{"from": "the substrate's own line", "eV": {"r²SCAN": 0.31, "RPBE": 0.29, "PBEsol": 0.3}, "initial-state_part_in_r²SCAN_eV": 0.26, "final-state_part_in_r²SCAN_eV": 0.05}], "in_r²SCAN": {"bader_charge_without_and_with_the_hole_e": [0.12, -0.59], "correction_for_the_hole's_images_already_included_eV": 0.0}}], "agreement_of_the_functionals": {"shifts_whose_sign_they_agree_on": 8, "shifts_whose_sign_they_disagree_on": 0, "their_mean_span": "0.10 eV, or 10% of the shifts' mean size"}, "clean_face's_top_atoms'_binding_energies_in_r²SCAN_eV": ["Si bonded to 2 Si and 4 Ti, 0.1 Å deep: 99.04", "Ti bonded to 8 Si, 0.1 Å deep: 453.74", "Ti bonded to 10 Si, 2.2 Å deep: 453.35", "Ti bonded to 10 Si, 2.1 Å deep: 453.68", "Si bonded to 2 Si and 5 Ti, 2.2 Å deep: 99.11"], "structure": {"about": "In Å, with z along the outward normal. The atoms with lines are numbered, and the rest of the species and the slab's nearest atoms follow.", "cell_ang": [[12.547, 0.0, 0.0], [-1.763, 12.492, 0.0], [0.0, 0.0, 23.0]], "atoms": ["Si1 0.00 0.00 0.00", "N2 0.48 -1.72 0.30", "C3 1.00 2.32 1.46", "C4 -1.52 -2.81 1.30", "Ti5 0.29 -2.46 -1.97", "Si6 -0.95 0.09 -2.10", "Si7 3.95 1.45 -1.92", "H -1.06 0.20 1.03", "C 2.15 3.32 1.41", "C -0.33 3.06 1.39", "C 1.09 1.55 2.78", "N 1.14 1.37 0.29", "H 2.04 4.04 2.22", "H 3.11 2.83 1.51", "H 2.14 3.88 0.47", "H -1.18 2.38 1.37", "H -0.43 3.70 2.28", "H -0.37 3.70 0.51", "H 1.14 2.25 3.62", "H 1.99 0.93 2.80", "H 0.22 0.91 2.93", "H 2.11 1.07 0.27", "C 0.73 -3.87 1.46", "C -0.03 -2.55 1.47", "C 0.22 -1.84 2.80", "H 0.57 -4.41 0.53", "H 1.81 -3.70 1.57", "H 0.40 -4.50 2.29", "H 1.27 -1.54 2.89", "H -0.41 -0.97 2.91", "H 0.00 -2.53 3.62", "H -1.72 -3.39 0.40", "H -2.09 -1.88 1.24", "H -1.89 -3.38 2.15", "H 1.50 -1.80 0.30", "H 3.78 1.89 -0.47", "Ti 1.08 2.03 -1.99", "Si 6.39 1.31 -2.14", "Ti -1.06 1.34 -4.26", "Si -2.56 -1.88 -2.16", "Si -0.20 -1.24 -4.19", "Si 2.27 -0.54 -2.10", "Si -1.72 2.58 -2.14", "Si 1.06 -4.95 -2.15", "Si 4.28 0.31 -4.27", "Ti -3.54 0.55 -2.18", "Ti 4.92 -1.00 -2.18", "Si 0.72 -3.80 -4.24", "Ti 3.43 2.89 -4.13", "Si 2.90 4.43 -2.18", "Si 3.10 -2.97 -2.08", "Ti 5.62 3.78 -2.15", "Si 0.37 4.53 -2.14", "Si -1.48 -4.87 -2.15", "Si -2.85 -0.74 -4.28", "Ti 2.52 -1.78 -4.28", "Si 1.67 0.79 -4.19", "Ti -1.98 -3.35 -4.20", "Si 6.13 2.42 -4.27"]}, "run_times": ["the ground state of a slab in VASP, in PBEsol and then RPBE and then r²SCAN (129 atoms): 2,372 s on 16 vCPUs (AMD EPYC).", "a core hole of a slab in VASP, in PBEsol and then RPBE and then r²SCAN, 7 runs (129 atoms): 2,143 to 6,452 s each on 16 vCPUs (AMD EPYC, Intel Xeon)."]}